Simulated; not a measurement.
{"formula": "KCO2N6", "space_group": "P-1", "property": "electric field gradients and quadrupole couplings", "method": {"name": "r²SCAN", "program": "dft", "known_error": "In our tests on 74 crystals, 83 quadrupole couplings of various elements lay typically 10% from the measured ones, and within 25% four times in five, though small ones can be far off."}, "notes": ["The gradients are for atoms at rest. Vzz is the tensor's principal value of largest size. A coupling is the size of eQVzz/h, for the isotope's tabulated quadrupole moment Q (Stone, IAEA, INDC(NDS)-0833, 2021). A site's number counts its element's sites in the structure's order.", "The remaining notes are on the crystal's structure and ground state.", "The gap in r²SCAN is typically 20 to 30% too narrow, by our tests."], "caution": "Some of these results are doubtful; see the notes after them.", "values": {"sites": {"K": {"Vzz_1e21_V_per_m2": -1.55, "asymmetry": 0.49, "isotope": "39K", "quadrupole_coupling_size_MHz": 2.27, "highest_NQR_line_MHz": 1.18}, "C": {"Vzz_1e21_V_per_m2": -1.51, "asymmetry": 0.45}, "O1": {"Vzz_1e21_V_per_m2": 21.2, "asymmetry": 0.82, "isotope": "17O", "quadrupole_coupling_size_MHz": 13.1, "highest_NQR_line_MHz": 3.58}, "O2": {"Vzz_1e21_V_per_m2": 22.0, "asymmetry": 0.72, "isotope": "17O", "quadrupole_coupling_size_MHz": 13.6, "highest_NQR_line_MHz": 3.78}, "N1": {"Vzz_1e21_V_per_m2": -8.74, "asymmetry": 0.74, "Vzz_axis": "at 44° to its shortest bond (to N)", "isotope": "14N", "quadrupole_coupling_size_MHz": 4.32, "highest_NQR_line_MHz": 4.04}, "N2": {"Vzz_1e21_V_per_m2": 12.3, "asymmetry": 0.64, "Vzz_axis": "at 39° to its shortest bond (to N)", "isotope": "14N", "quadrupole_coupling_size_MHz": 6.07, "highest_NQR_line_MHz": 5.53}, "N3": {"Vzz_1e21_V_per_m2": -9.28, "asymmetry": 0.43, "Vzz_axis": "at 55° to its shortest bond (to N)", "isotope": "14N", "quadrupole_coupling_size_MHz": 4.59, "highest_NQR_line_MHz": 3.93}, "N4": {"Vzz_1e21_V_per_m2": -6.93, "asymmetry": 0.25, "Vzz_axis": "at 85° to its shortest bond (to N)", "isotope": "14N", "quadrupole_coupling_size_MHz": 3.43, "highest_NQR_line_MHz": 2.78}, "N5": {"Vzz_1e21_V_per_m2": -9.07, "asymmetry": 0.38, "Vzz_axis": "at 43° to its shortest bond (to C)", "isotope": "14N", "quadrupole_coupling_size_MHz": 4.48, "highest_NQR_line_MHz": 3.79}, "N6": {"Vzz_1e21_V_per_m2": 1.03, "asymmetry": 0.2, "Vzz_axis": "towards a neighbouring O", "isotope": "14N", "quadrupole_coupling_size_MHz": 0.508, "highest_NQR_line_MHz": 0.405}}}, "structure": {"cell": {"a": 5.147, "b": 6.849, "c": 8.458, "alpha": 67.54, "beta": 86.07, "gamma": 71.05}, "sites": [["K", "2i", 0.0785, 0.2869, 0.3423], ["C", "2i", 0.4343, 0.9216, 0.0014], ["O", "2i", 0.3265, 0.3409, 0.6338], ["O", "2i", 0.3961, 0.8049, 0.5275], ["N", "2i", 0.1921, 0.6953, 0.0862], ["N", "2i", 0.223, 0.8598, 0.2814], ["N", "2i", 0.2703, 0.7138, 0.9338], ["N", "2i", 0.2941, 0.8243, 0.1325], ["N", "2i", 0.423, 0.8505, 0.8777], ["N", "2i", 0.4422, 0.7683, 0.3925]], "relaxed_in": "r²SCAN", "starting_structure": "a calculated one from the Materials Cloud three-dimensional crystals database, as copied in the data set Massive Atomic Diversity"}, "ground_state": {"method": "r²SCAN", "program": "dft", "energy_above_hull_meV_per_atom": 694, "magnetic_order": "none"}, "notes_on_the_results": {"notes": ["By Löwdin's projections, N2's p orbital along the axis of Vzz holds 0.87 electrons, and the two across it 1.44 each on average; N3's p orbital along the axis of Vzz holds 1.48 electrons, and the two across it 1.05 each on average; N5's p orbital along the axis of Vzz holds 1.54 electrons, and the two across it 1.10 each on average. These counts move charge from anions to cations, so they compare only between sites with like neighbours, and to about 0.03 electron. In our tests such counts followed large changes of a gradient, but not always those of about 10%.", "Where the asymmetry is near 1, Vzz's sign and axis say little."]}, "run_times": {"this_property": ["r²SCAN single point with electric field gradients (20 atoms, 160 k-points): 11 s on 16 vCPUs (Intel Xeon).", "r²SCAN single point (20 atoms, 160 k-points): 17 s on 16 vCPUs (Intel Xeon).", "Together these used 7.5 vCPU-minutes."]}}